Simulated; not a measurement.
{"formula": "C14H18ClNO2", "space_group": "P-1", "property": "Bader charges", "method": {"name": "r²SCAN+rVV10, with Bader's analysis of the density", "program": "our DFT code", "known_error": "In our tests on over 100 crystals, our DFT code's and VASP's mean charges of an element differed by 0.01 e in the median, and by about 0.3 e at most, in perchlorates, where our DFT code's match a calculation with all the electrons."}, "notes": ["Sites are numbered by element in the order of the structure's list, and are given only where an element's atoms differ by 0.05 e or more.", "A Bader charge is not an oxidation state: in a salt it's usually smaller, and in an alloy it also counts how the atoms share the space.", "Our own script averages the atoms' charges, and gives any maximum of the density on a bond between two like atoms of a non-metal or metalloid to those atoms.", "The remaining notes are on the crystal's structure and ground state.", "In a crystal of molecules, the gap in r²SCAN+rVV10 was typically 35 to 45% narrower than by G₀W₀ in our tests."], "structure": {"cell": {"a": 5.271, "b": 9.919, "c": 13.544, "alpha": 68.54, "beta": 83.62, "gamma": 82.84}, "sites": [["C", "2i", 0.0269, 0.2174, 0.3616], ["C", "2i", 0.0184, 0.8281, 0.7307], ["C", "2i", 0.0228, 0.6938, 0.8339], ["C", "2i", 0.0406, 0.7291, 0.9323], ["C", "2i", 0.0506, 0.7894, 0.1172], ["C", "2i", 0.1556, 0.1527, 0.9456], ["C", "2i", 0.1588, 0.1837, 0.0375], ["C", "2i", 0.1318, 0.6378, 0.5349], ["C", "2i", 0.174, 0.5433, 0.7218], ["C", "2i", 0.221, 0.5753, 0.8194], ["C", "2i", 0.2461, 0.6747, 0.9966], ["C", "2i", 0.2524, 0.7038, 0.089], ["C", "2i", 0.2556, 0.9084, 0.7077], ["C", "2i", 0.4604, 0.108, 0.5868], ["H", "2i", 0.0504, 0.412, 0.4541], ["H", "2i", 0.0303, 0.1239, 0.4359], ["H", "2i", -0.0119, 0.4961, 0.7347], ["H", "2i", 0.1429, 0.0945, 0.2619], ["H", "2i", 0.1668, 0.3462, 0.158], ["H", "2i", 0.1244, 0.7357, 0.4636], ["H", "2i", 0.2177, 0.2603, 0.3456], ["H", "2i", 0.2093, 0.4757, 0.8895], ["H", "2i", 0.2873, 0.5607, 0.5225], ["H", "2i", 0.3108, 0.0852, 0.9224], ["H", "2i", 0.3212, 0.1409, 0.0862], ["H", "2i", 0.3217, 0.4622, 0.7089], ["H", "2i", 0.4068, 0.6099, 0.9742], ["H", "2i", 0.4143, 0.6096, 0.8104], ["H", "2i", 0.4126, 0.6611, 0.1385], ["H", "2i", 0.3605, 0.9578, 0.4185], ["H", "2i", 0.4273, 0.1913, 0.5095], ["H", "2i", 0.4685, 0.1562, 0.6469], ["O", "2i", 0.2481, 0.0199, 0.6138], ["O", "2i", 0.4298, 0.8824, 0.7649], ["N", "2i", 0.1742, 0.6739, 0.626], ["Cl", "2i", 0.0575, 0.8222, 0.2346]], "relaxed_in": "r²SCAN+rVV10", "starting_structure": "a measured one from the Crystallography Open Database"}, "values": {"mean_charges_e": {"C": 0.22, "H": 0.03, "O": -1.2, "N": -1.09, "Cl": -0.28}, "charges_of_unlike_sites_e": {"C1": 0.35, "C2": 0.02, "C3": 0.05, "C4": 0.0, "C5": 0.02, "C6": 0.0, "C7": -0.04, "C8": 0.34, "C9": 0.35, "C10": 0.01, "C11": -0.02, "C12": 0.0, "C13": 1.62, "C14": 0.42, "H1": -0.01, "H2": 0.04, "H3": -0.01, "H4": 0.09, "H5": 0.02, "H6": 0.02, "H7": 0.0, "H8": 0.02, "H9": 0.01, "H10": 0.07, "H11": 0.08, "H12": 0.0, "H13": 0.04, "H14": 0.01, "H15": 0.06, "H16": 0.05, "H17": 0.07, "H18": 0.06, "O1": -1.16, "O2": -1.24}, "mean_basin_volumes_Å3": {"C": 8.7, "H": 6.7, "O": 15.2, "N": 11.8, "Cl": 31.3}}, "ground_state": {"method": "r²SCAN+rVV10", "program": "our DFT code", "energy_above_hull_meV_per_atom": 193, "magnetic_order": "none"}, "notes_on_the_results": {"notes": ["The basins leave out 3% of the cell, where the density is under 0.001 electrons per bohr³.", "The remaining notes are on the crystal's structure and ground state.", "Its volume ends 7% smaller than in the measured structure from which it began. The calculation leaves out thermal and zero-point expansion."]}, "run_times": {"this_property": ["Our DFT code, r²SCAN+rVV10 single point with Bader charges (72 atoms, 80 k-points): 64 s on 16 vCPUs (Intel Xeon)."]}}